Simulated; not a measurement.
{"formula": "SrCo2Sn8", "space_group": "Cccm", "property": "surface energy and work function", "of": {"face": "(1 1 0)", "termination": "half a plane of Sn, with Sr at 0.95 Å beneath it as cut"}, "method": {"name": "r²SCAN on a slab", "program": "dft", "known_error": "In our r²SCAN tests, work functions were 0.2 eV too low on average and up to 0.7 (37 faces of 16 crystals), and five elements' mean surface energies within 21% of measurement; compounds' are untested."}, "notes": ["The slab has no spin, so any moment that Co would take up at the face is left out.", "The surface stress is rough: in our test on one face of a metal, it went from 0.8 to 1.9 N/m with the mesh and the thickness.", "The cut leaves half of one plane on each side, and a face that ends in a whole plane can have very different values.", "The cut breaks 11.1 Sr–Sn (3.46 to 3.94 Å), 10.3 Sn–Sn (2.94 to 3.29 Å) and 1.6 Co–Sn (2.53 Å) bonds per nm², for the two new faces together.", "The slab is bare and stoichiometric. A learned potential (PET-OMat) chose its cut and starting positions, from which r²SCAN relaxed it. A reconstruction may have been missed, and no other thickness was tried.", "The values leave out spin–orbit coupling.", "The remaining notes are on the crystal's structure and ground state.", "r²SCAN puts the magnetic metals Cr, Fe and Co too low in energy beside many of their compounds, so one that has been made can seem unstable, most of all where that element is among its competing phases. r²SCAN puts grey tin, the reference for Sn, about 0.1 eV per atom too far below white tin, the metal (against the real difference in Mehl et al., arXiv:2010.07168). So a metal's formation energy can be about 0.1 eV too high for each Sn atom, as our fit to measured intermetallics also finds, with a wide scatter. That changes its energy above the hull only where elemental Sn is a competing phase."], "caution": "Some of these results are doubtful; see the notes after them.", "values": {"surface_energy_J_per_m2": 0.51, "work_function_eV": 3.93, "tensile_surface_stress_averaged_over_directions_N_per_m": 1.4, "outer_atoms_move_out_from_slab_middle_A": {"Sn": {"least": -0.61, "greatest": -0.12}}}, "structure": {"cell": {"a": 10.148, "b": 15.12, "c": 13.883}, "sites": [["Sr", "8l", 0.0514, 0.1639, 0], ["Co", "16m", 0.0768, 0.3549, 0.3293], ["Sn", "4a", 0, 0, 0.25], ["Sn", "4b", 0, 0.5, 0.25], ["Sn", "8h", 0, 0.208, 0.25], ["Sn", "8k", 0.25, 0.25, 0.3942], ["Sn", "8l", 0.0126, 0.5958, 0], ["Sn", "16m", 0.1893, 0.3495, 0.1617], ["Sn", "16m", 0.2302, 0.0429, 0.3874]], "relaxed_in": "r²SCAN", "starting_structure": "a calculated one from the Materials Cloud three-dimensional crystals database, as copied in the data set Massive Atomic Diversity", "slab": {"atoms": 88, "thickness_A": 16.9, "surface_cell": {"a": 9.11, "b": 13.88, "gamma": 90.0}}}, "ground_state": {"method": "r²SCAN", "program": "dft", "energy_above_hull_meV_per_atom": 51, "magnetic_order": "none"}, "notes_on_the_results": {"notes": ["Relaxing forms new Co–Sn bonds of 2.83 Å in place of severed ones.", "It moves Sn atoms by up to 1.7 Å, so the values are of a face that has rearranged, and may no longer end as it was cut.", "Another cut of this face gives 0.53 J/m², as the mean of its two sides."]}, "run_times": {"this_property": ["The learned potential PET-OMat, first guess at the structure, which DFT may not use (44 atoms): 10 s on 4 vCPUs (AMD EPYC).", "The learned potential PET-OMat, screening and relaxations of candidate slabs, 4 runs: from 2.4 min (at most 112 atoms, 1 face) to 7.0 min (at most 141 atoms, 6 faces) on 16 vCPUs (AMD EPYC), summing to 19 min.", "r²SCAN relaxation in a fixed cell, 7 runs (cell with vacuum): from 2.1 min (44 atoms, 16 k-points, 6 steps) to 9.3 min (88 atoms, 12 k-points, 6 steps) on 16 vCPUs (Intel Xeon), summing to 36 min.", "r²SCAN single point, 10 runs: from 83 s (44 atoms, 180 k-points) to 11 min (88 atoms, 24 k-points, cell with vacuum) on 16 vCPUs (Intel Xeon), summing to 48 min.", "Together these used 27 vCPU-hours.", "These runs were for 7 cuts of its faces together."]}}